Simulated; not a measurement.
{"formula": "Mg2Pd5SnSi2", "space_group": "P4/mbm", "property": "Mössbauer parameters", "of": {"nucleus": "119Sn"}, "method": {"name": "r²SCAN", "program": "dft", "known_error": "In our tests its isomer shifts missed 27 measured ones by 0.12 mm/s on average, and its splittings were typically a quarter off, and too large for tin(II)."}, "notes": ["The parameters are for atoms at rest. Velocities are for the γ ray of 23.87 keV. The splitting has the sign of eQVzz, for the excited level's tabulated quadrupole moment Q of −132 mb (Stone, IAEA, INDC(NDS)-0833, 2021).", "The isomer shift is against CaSnO₃ or SnO₂, from the density at the nucleus by a straight line that is fitted to the measured shifts of 27 sites. How well it ranks similar crystals hasn't been tested.", "Spin–orbit coupling is left out, which can move the gradients at and beside Sn. In our tests it moved some heavy elements' by next to nothing, and Bi's in Bi₂Se₃ by over half."], "structure": {"cell": {"a": 9.661, "c": 3.496}, "sites": [["Mg", "4g", 0.1717, 0.6717, 0], ["Pd", "2c", 0, 0.5, 0.5], ["Pd", "8j", 0.0752, 0.2104, 0.5], ["Sn", "2a", 0, 0, 0], ["Si", "4g", 0.3742, 0.8742, 0]], "relaxed_in": "r²SCAN", "starting_structure": "a calculated one from the Alexandria database"}, "values": {"sites": {"Sn": {"isomer_shift_mm_per_s": 1.6, "quadrupole_splitting_mm_per_s": -0.2, "Vzz_1e21_V_per_m2": 2.46, "asymmetry": 0, "Vzz_axis": "along c"}}}, "ground_state": {"method": "r²SCAN", "program": "dft", "energy_above_hull_meV_per_atom": 69, "magnetic_order": "none"}, "notes_on_the_results": {"notes": ["By Löwdin's projections, Sn's valence shell holds 1.41 s and 3.00 p electrons, of which the p orbital along the axis of Vzz holds 0.92 electrons, and the two across it 1.04 each on average. These counts move charge from anions to cations, so they compare only between sites with like neighbours, and to about 0.03 electron. In our tests an imbalance of under 0.2 electron followed the gradient poorly. In a few test crystals an s electron was worth about +3.6 mm/s of shift, and a p electron −0.4."]}, "run_times": {"this_property": ["r²SCAN single point with electric field gradients, 2 runs (20 atoms): 16 s (288 k-points) and 39 s (576 k-points) on 16 vCPUs (Intel Xeon).", "r²SCAN single point (20 atoms, 288 k-points): 23 s on 16 vCPUs (Intel Xeon).", "Together these used 21 vCPU-minutes."]}}